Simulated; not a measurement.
{"formula": "TaV3Se8", "space_group": "R-3m", "property": "one free layer's structure and bands, and the energy to peel it off the crystal", "method": {"name": "r²SCAN+rVV10", "program": "dft", "known_error": "Layers with moments or a Hubbard U are all but untested against measurement, and in our tests of r²SCAN+rVV10 on others its exfoliation energies lay within the wide scatter of measurements for three crystals and 35% under the one measurement for a fourth, and of gapless layers only graphene has been compared, whose work function it put 0.3 eV too low."}, "notes": ["The layer's values leave out spin–orbit coupling.", "The free layer keeps the order of spins that it has within the crystal, and no other was tried.", "r²SCAN can give a metal moments that the real one lacks, so the layer's may be false, and so may the bands that it has with them.", "The shortest contact between the crystal's layers is Se–Se.", "The layer was relaxed with about 14 Å of vacuum between its images, keeping its symmetry, and wasn't tested for distortions or unstable vibrations. Its cell is converged to about 0.3% by its stress, with any steps made between relaxations in fixed cells.", "The space group and the ground state are the bulk crystal's, as are the sizes of the errors in the later notes, though their warnings about the method hold for the layer too.", "The remaining notes are on the crystal's structure and ground state.", "Without a U, r²SCAN+rVV10 can turn an insulating sulfide or selenide with moments into a metal, as r²SCAN did GaV₄S₈ in our tests, though most such metals had no gap in HSE06 either.", "r²SCAN+rVV10 can give a metal moments that are too large, or that the real one lacks, and can choose the wrong order."], "caution": "Some of these results are doubtful; see the notes after them.", "structure": {"free_layer": {"layer_group_in_its_standard_setting": "p-3m1", "cell": {"a": 6.917, "b": 6.917, "gamma": 120.0}, "columns": ["element", "x", "y", "height_Å", "moment_within_its_sphere_μB"], "atoms": [["Ta", 0.0, 0.0, 0.0, 0.14], ["V", 0.0, 0.5, 0.0, 1.44], ["V", 0.5, 0.0, 0.0, 1.44], ["V", 0.5, 0.5, 0.0, 1.44], ["Se", 0.3385, 0.1693, -1.562, -0.09], ["Se", 0.8307, 0.1693, -1.562, -0.09], ["Se", 0.8307, 0.6615, -1.562, -0.09], ["Se", 0.3333, 0.6667, -1.512, -0.15], ["Se", 0.6667, 0.3333, 1.512, -0.15], ["Se", 0.1693, 0.3385, 1.562, -0.09], ["Se", 0.1693, 0.8307, 1.562, -0.09], ["Se", 0.6615, 0.8307, 1.562, -0.09]], "relaxed_in": "r²SCAN+rVV10"}, "bulk_crystal": {"cell": {"a": 6.917, "c": 18.927}, "sites": [["Ta", "3a", 0, 0, 0], ["V", "9e", 0.5, 0, 0], ["Se", "6c", 0, 0, 0.2533], ["Se", "18h", 0.1642, 0.8358, 0.5841]], "relaxed_in": "r²SCAN+rVV10", "starting_structure": "a calculated one from the Alexandria database"}}, "values": {"exfoliation_energy_meV_per_Å2": 21.0, "exfoliation_energy_meV_per_atom": 72, "exfoliation_energy_from_a_better_stacking_meV_per_Å2": 23.1, "layer_band_gap_eV": 0.0, "layer_states_at_fermi_level_per_eV_per_atom": 0.35, "layer_work_function_eV": 5.3, "layer_magnetic_order": "ferromagnetic", "layer_net_moment_μB_per_formula_unit": 4.1, "layer_thickness_between_outermost_nuclei_Å": 3.12, "layer_strain_when_freed_percent": 0.0, "layer_spacing_in_the_crystal_Å": 6.31, "shortest_contact_between_layers_Å": 3.74}, "ground_state": {"method": "r²SCAN+rVV10", "program": "dft", "energy_above_hull_meV_per_atom": 17, "magnetic_order": "ferromagnetic", "kind_of_order_is_decided_in_this_method": false}, "notes_on_the_results": {"notes": ["By an estimate from runs of rigid layers, the crystal would gain 2.1 meV/Å² by sliding its layers to another stacking.", "The remaining notes are on the crystal's structure and ground state.", "The magnetic order is undecided, since the lowest states are too close to rank with confidence."]}, "run_times": {"this_property": ["r²SCAN+rVV10 single point, 10 runs (12 atoms, spin-polarised): from 14 s (64 k-points, cell with vacuum) to 2.5 min (704 k-points) on 16 vCPUs, summing to 9.5 min.", "r²SCAN+rVV10 relaxation in a fixed cell, 2 runs (12 atoms, 64 k-points, spin-polarised, cell with vacuum, 4 steps): 15 s each on 16 vCPUs (AMD EPYC).", "r²SCAN+rVV10 single point with band energies (12 atoms, 64 k-points, bands at 57 k-points, spin-polarised, cell with vacuum): 54 s on 16 vCPUs (Intel Xeon).", "Together these used 2.9 vCPU-hours."]}}